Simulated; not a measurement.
{"formula": "BaSr8As6", "space_group": "R-3", "property": "electric field gradients and quadrupole couplings", "method": {"name": "r²SCAN+rVV10", "program": "dft", "known_error": "In our tests on 74 crystals, 83 quadrupole couplings of various elements lay typically 10% from the measured ones, and within 25% four times in five, though small ones can be far off."}, "notes": ["The gradients are for atoms at rest. Vzz is the tensor's principal value of largest size. A coupling is the size of eQVzz/h, for the isotope's tabulated quadrupole moment Q (Stone, IAEA, INDC(NDS)-0833, 2021). A site's number counts its element's sites in the structure's order."], "caution": "The crystal's structure or ground state is in some doubt; see the notes after the results.", "values": {"sites": {"Ba": {"Vzz_1e21_V_per_m2": 7.77, "asymmetry": 0.0, "isotope": "137Ba", "quadrupole_coupling_size_MHz": 44.3, "highest_NQR_line_MHz": 22.2}, "Sr1": {"Vzz_1e21_V_per_m2": 3.14, "asymmetry": 0.0, "isotope": "87Sr", "quadrupole_coupling_size_MHz": 23.1, "highest_NQR_line_MHz": 3.86}, "Sr2": {"Vzz_1e21_V_per_m2": 1.88, "asymmetry": 0.18, "isotope": "87Sr", "quadrupole_coupling_size_MHz": 13.9, "highest_NQR_line_MHz": 2.31}, "As": {"Vzz_1e21_V_per_m2": -2.06, "asymmetry": 0.3, "Vzz_axis": "along its bonds to Ba and Sr", "isotope": "75As", "quadrupole_coupling_size_MHz": 15.5, "highest_NQR_line_MHz": 7.84}}}, "structure": {"cell": {"a": 9.054, "c": 20.984}, "sites": [["Ba", "3a", 0, 0, 0], ["Sr", "6c", 0, 0, 0.3328], ["Sr", "18f", 0.001, 0.3357, 0.774], ["As", "18f", 0.001, 0.3386, 0.9258]], "relaxed_in": "r²SCAN+rVV10", "starting_structure": "a calculated one from the Alexandria database"}, "ground_state": {"method": "r²SCAN+rVV10", "program": "dft", "energy_above_hull_meV_per_atom": 24, "magnetic_order": "none"}, "notes_on_the_results": {"notes": ["By Löwdin's projections, As's p orbital along the axis of Vzz holds 1.37 electrons, and the two across it 1.36 each on average. These counts move charge from anions to cations, so they compare only between sites with like neighbours, and to about 0.03 electron. In our tests an imbalance of under 0.2 electron followed the gradient poorly.", "The remaining notes are on the crystal's structure and ground state.", "At its size, the gap in r²SCAN+rVV10 is typically 20 to 40% too narrow, by our tests, and can be under half the real one."]}, "run_times": {"this_property": ["r²SCAN+rVV10 single point with electric field gradients (15 atoms, 80 k-points): 9 s on 16 vCPUs (AMD EPYC).", "r²SCAN+rVV10 single point (15 atoms, 80 k-points): 16 s on 16 vCPUs (AMD EPYC).", "Together these used 6.7 vCPU-minutes."]}}